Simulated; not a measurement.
{"formula": "Ag5Br7", "space_group": "P-1", "property": "electric field gradients and quadrupole couplings", "method": {"name": "r²SCAN+rVV10", "program": "dft", "known_error": "In our tests on 74 crystals, 83 quadrupole couplings of various elements lay typically 10% from the measured ones, and within 25% four times in five, though small ones can be far off."}, "notes": ["The gradients are for atoms at rest. Vzz is the tensor's principal value of largest size. A coupling is the size of eQVzz/h, for the isotope's tabulated quadrupole moment Q (Stone, IAEA, INDC(NDS)-0833, 2021). A site's number counts its element's sites in the structure's order."], "caution": "Some of these results are doubtful; see the notes after them.", "structure": {"cell": {"a": 3.827, "b": 6.641, "c": 12.74, "alpha": 75.39, "beta": 81.85, "gamma": 75.12}, "sites": [["Ag", "1a", 0, 0, 0], ["Ag", "2i", 0.1983, 0.4, 0.1646], ["Ag", "2i", 0.3637, 0.2229, 0.5814], ["Br", "1b", 0, 0, 0.5], ["Br", "2i", 0.1965, 0.8982, 0.7893], ["Br", "2i", 0.2706, 0.5388, 0.3594], ["Br", "2i", 0.3744, 0.3047, 0.9278]], "relaxed_in": "r²SCAN+rVV10", "starting_structure": "a calculated one from the Alexandria database"}, "values": {"sites": {"Ag1": {"Vzz_1e21_V_per_m2": -5.24, "asymmetry": 0.36}, "Ag2": {"Vzz_1e21_V_per_m2": 2.35, "asymmetry": 0.4}, "Ag3": {"Vzz_1e21_V_per_m2": -0.95, "asymmetry": 0.97}, "Br1": {"Vzz_1e21_V_per_m2": -39.1, "asymmetry": 0.08, "Vzz_axis": "at 89° to its shortest bond (to Ag)", "isotope": "79Br", "quadrupole_coupling_size_MHz": 292, "highest_NQR_line_MHz": 146}, "Br2": {"Vzz_1e21_V_per_m2": -9.93, "asymmetry": 0.36, "Vzz_axis": "at 78° to its shortest bond (to Ag)", "isotope": "79Br", "quadrupole_coupling_size_MHz": 74.1, "highest_NQR_line_MHz": 37.8}, "Br3": {"Vzz_1e21_V_per_m2": -18.8, "asymmetry": 0.48, "Vzz_axis": "at 81° to its shortest bond (to Ag)", "isotope": "79Br", "quadrupole_coupling_size_MHz": 140, "highest_NQR_line_MHz": 72.6}, "Br4": {"Vzz_1e21_V_per_m2": -28.6, "asymmetry": 0.2, "Vzz_axis": "at 87° to its shortest bond (to Ag)", "isotope": "79Br", "quadrupole_coupling_size_MHz": 213, "highest_NQR_line_MHz": 107}}}, "ground_state": {"method": "r²SCAN+rVV10", "program": "dft", "energy_above_hull_meV_per_atom": 16, "magnetic_order": "none"}, "notes_on_the_results": {"notes": ["By Löwdin's projections, Br1's p orbital along the axis of Vzz holds 1.99 electrons, and the two across it 1.71 each on average; Br3's p orbital along the axis of Vzz holds 1.92 electrons, and the two across it 1.78 each on average; Br4's p orbital along the axis of Vzz holds 1.95 electrons, and the two across it 1.75 each on average. These counts move charge from anions to cations, so they compare only between sites with like neighbours, and to about 0.03 electron. In our tests such counts followed large changes of a gradient, but not always those of about 10%.", "At Ag1, Ag2 and Ag3, a coarser mesh of k-points may change the gradient by up to a quarter, or by 0.04 × 10²¹ V/m² where it is small.", "Where the asymmetry is near 1, Vzz's sign and axis say little.", "The remaining notes are on the crystal's structure and ground state.", "The crystal's relaxation moved far from the starting structure.", "By the formula's charges, there are holes on its Ag or its anions, which r²SCAN+rVV10 may spread too far. So the real crystal may have moments or a gap, as most other salts with such holes do in our calculations."]}, "run_times": {"this_property": ["r²SCAN+rVV10 single point with electric field gradients, 2 runs (12 atoms): 30 s (336 k-points) and 32 s (720 k-points) on 16 vCPUs.", "r²SCAN+rVV10 single point (12 atoms, 336 k-points): 30 s on 16 vCPUs (AMD EPYC).", "Together these used 25 vCPU-minutes."]}}